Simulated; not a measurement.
{"formula": "Ni2Fe3Sn(PO4)6", "space_group": "R3", "property": "magnetic ground state among collinear orders", "method": {"name": "r²SCAN", "program": "dft", "known_error": "On oxides and halides that come out as metals without a U in our tests, it told rightly whether a magnet has a net moment or is an antiferromagnet in 25 of 44, and gave moments to 32 of 38 that have no magnetic order. Its competing phases and elements may have used any of our builds. Put on one zero, their energies agreed within 0.13 meV per atom in nine of ten, but about one magnetic run in fifty ended in another state."}, "notes": ["The moments are spins alone, and a site's is that within a sphere whose radius is about 0.4 of its atom's shortest bond.", "A label such as Ni1 counts that element's sites, in the structure's order.", "The values with spin–orbit coupling rest on a further run, with no atom moved and the spins started along c. All the others leave it out.", "The polarisation is averaged over about 0.1 eV.", "Without a U, r²SCAN can turn an insulating oxide or halide with moments into a metal.", "r²SCAN can give a metal moments that are too large, or that the real one lacks, and can choose the wrong order."], "caution": "Some of these results are doubtful; see the notes after them.", "values": {"magnetic_order": "ferromagnetic", "kind_of_order_is_decided_in_this_method": false, "net_moment_μB_per_formula_unit": 18.0, "magnetisation_T": 0.49, "site_moments_μB": {"Ni1": 1.71, "Ni2": 1.7, "Fe1": 3.79, "Fe2": 3.83, "Fe3": 3.72, "O2": 0.08, "O3": 0.09, "O4": 0.04, "O5": 0.08, "O6": 0.09, "O7": 0.09, "O8": 0.06}, "spin_polarisation_at_fermi_level_percent": 100, "whole_band_gap_of_the_insulating_spin_eV": 2.04, "with_spin_orbit": {"sizes_of_spin_moments_μB": {"Ni": 1.7, "Fe": {"from": 3.72, "to": 3.83}}, "net_spin_moment_μB_per_formula_unit": 17.99}, "without_it_on_the_same_k_points": {"sizes_of_spin_moments_μB": {"Ni": 1.7, "Fe": {"from": 3.72, "to": 3.83}}, "net_spin_moment_μB_per_formula_unit": 18.0}, "list_of_orders": [{"order": "parallel spins", "energy_meV_per_magnetic_atom": 0}, {"order": "spins opposed in all of the Fe1–Ni1 pairs at 2.87 Å, none of the Fe2–Ni2 pairs at 2.93 Å, none of the Fe3–Ni2 pairs at 2.97 Å, none of the Fe1–Fe2 pairs at 4.31 Å and all of the Fe2–Ni1 pairs at 4.95 Å", "energy_meV_per_magnetic_atom": 0.5}, {"order": "spins opposed in none of the Fe1–Ni1 pairs at 2.87 Å, all of the Fe2–Ni2 pairs at 2.93 Å, none of the Fe3–Ni2 pairs at 2.97 Å, none of the Fe1–Fe2 pairs at 4.31 Å and all of the Fe2–Ni1 pairs at 4.95 Å", "energy_meV_per_magnetic_atom": 5.6}, {"order": "Fe opposed to Ni (spins opposed in all of the Fe1–Ni1 pairs at 2.87 Å, all of the Fe2–Ni2 pairs at 2.93 Å, all of the Fe3–Ni2 pairs at 2.97 Å, none of the Fe1–Fe2 pairs at 4.31 Å and all of the Fe2–Ni1 pairs at 4.95 Å)", "energy_meV_per_magnetic_atom": 11.6}]}, "structure": {"cell": {"a": 8.558, "c": 20.415}, "sites": [["Ni", "3a", 0, 0, 0.0003], ["Ni", "3a", 0, 0, 0.4953], ["Fe", "3a", 0, 0, 0.1408], ["Fe", "3a", 0, 0, 0.3518], ["Fe", "3a", 0, 0, 0.6405], ["Sn", "3a", 0, 0, 0.8541], ["P", "9b", 0.0055, 0.2972, 0.2464], ["P", "9b", 0.0342, 0.6671, 0.4121], ["O", "9b", 0.0078, 0.8002, 0.8084], ["O", "9b", 0.0123, 0.834, 0.4211], ["O", "9b", 0.0167, 0.2035, 0.3073], ["O", "9b", 0.0182, 0.1849, 0.9232], ["O", "9b", 0.1379, 0.4684, 0.851], ["O", "9b", 0.1429, 0.6738, 0.3521], ["O", "9b", 0.1691, 0.6823, 0.7371], ["O", "9b", 0.1689, 0.4891, 0.237]], "relaxed_in": "r²SCAN", "starting_structure": "a calculated one from the Materials Project"}, "ground_state": {"method": "r²SCAN", "program": "dft", "energy_above_hull_meV_per_atom": 44}, "notes_on_the_results": {"notes": ["By their coarse meshes of k-points, the list's energies can be several meV off.", "The magnetic order is undecided, since the lowest states are too close to rank with confidence. One of them has a net moment of 14.0 μB per formula unit, and the values are for another.", "This is the lowest state found from 41 collinear starts. The list's distances and energies, per Ni or Fe atom, are from rougher runs with fewer k-points, on the structure relaxed from parallel spins. The list leaves out further states, from +6.7 up.", "The ground state's Fermi level lies about 0.2 eV below a gap of about 1.6 eV, with 1 hole between them for every 36 atoms. A functional without exact exchange, or a high symmetry, can spread out a carrier that the real crystal traps. It is a half-metal, with its gap in the minority spin."]}}